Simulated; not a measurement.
{"formula": "Hf2TiNi2Pd2As4", "space_group": "Pm", "property": "Seebeck coefficient against doping and temperature", "of": {"carriers": "electrons"}, "method": {"name": "Boltzmann equation at a constant relaxation time, on r²SCAN's bands with spin–orbit coupling", "program": "The DFT code and BoltzTraP2 26.3.1", "known_error": "In our tests on six undoped semimetals at 300 K, it had the wrong sign in four, and missed the measured coefficients by 9 to 177 μV/K. In later tests with the DFT code on ScAs and WSi₂, whose bands overlap by over 1 eV, it had the right signs, and missed their small coefficients by up to 7 μV/K. Our only test on a doped crystal whose bands overlap by over 0.1 eV in r²SCAN was Cu₃SbSe₄, which is really a semiconductor, and there it missed measured coefficients by up to 340 μV/K."}, "notes": ["BoltzTraP2 interpolated the bands from 668 k-points that symmetry leaves distinct, and misses further points near the edges by about 2 meV.", "Each mass is that of one parabolic band with as many electrons and the same conductivity or Seebeck coefficient. Those are of the electrons alone, and count the undoped crystal's own among them.", "The values without an axis are for grains of all orientations side by side. In so low a symmetry the axes are the conductivity's principal ones, which are found anew at each doping and temperature.", "While one sign of carrier conducts, the coefficient depends on how the relaxation time changes with energy, and not on its length. The second set of values has scattering in proportion to the density of states, which in doped crystals missed measurements by more, nearly always falling short, and sometimes had the wrong sign. Among undoped semimetals it had the measured sign in CoSi, NbP, NbAs, TaAs and ScAs, but on r²SCAN's bands not in Fe₂VAl.", "Doping only moves the Fermi level in the static crystal's bands, which is crude at 10²¹ per cm³. Phonon drag and polarons are left out, and whether the crystal can be so doped or so heated isn't calculated."], "caution": "Some of these results are doubtful; see the notes after them.", "structure": {"cell": {"a": 6.434, "b": 3.811, "c": 7.36, "beta": 90.62}, "sites": [["Hf", "1a", 0, 0, 0], ["Hf", "1b", 0.0766, 0.5, 0.6119], ["Ti", "1a", 0.5107, 0, 0.1254], ["Ni", "1a", 0.9154, 0, 0.3606], ["Ni", "1b", 0.1549, 0.5, 0.2498], ["Pd", "1a", 0.3935, 0, 0.7338], ["Pd", "1b", 0.6944, 0.5, 0.871], ["As", "1a", 0.2982, 0, 0.4061], ["As", "1a", 0.7874, 0, 0.6613], ["As", "1b", 0.2931, 0.5, 0.9508], ["As", "1b", 0.7757, 0.5, 0.2146]], "relaxed_in": "r²SCAN", "starting_structure": "a calculated one from the Open Quantum Materials Database"}, "values": {"net_doping_per_cm3": [1e+18, 1e+19, 1e+20, 1e+21], "seebeck_coefficient_microvolt_per_K": {"300 K": [0, -1, -11, -55], "600 K": [0, -1, -12, -69], "900 K": [-3, -4, -9, -53]}, "seebeck_coefficient_with_scattering_by_density_of_states_microvolt_per_K": {"300 K": [-5, -5, -2, 28], "600 K": [7, 8, 8, 25], "900 K": [19, 19, 20, 24]}, "seebeck_coefficient_by_axis_microvolt_per_K": {"best conducting": {"300 K": [3, 2, -4, -39], "600 K": [25, 24, 15, -42], "900 K": [34, 34, 29, -14]}, "second": {"300 K": [-10, -12, -29, -62], "600 K": [-34, -36, -48, -87], "900 K": [-41, -42, -49, -83]}, "third": {"300 K": [6, 5, -6, -79], "600 K": [-22, -23, -31, -100], "900 K": [-56, -56, -59, -92]}}, "conductivity_over_relaxation_time_1e18_per_ohm_m_s": {"300 K": [12, 12, 12, 22], "600 K": [16, 16, 16, 21], "900 K": [20, 20, 20, 22]}, "conductivity_over_relaxation_time_by_axis_1e18_per_ohm_m_s": {"best conducting": {"300 K": [20, 20, 20, 29], "600 K": [25, 25, 25, 28], "900 K": [32, 32, 32, 31]}, "second": {"300 K": [10, 10, 11, 26], "600 K": [14, 14, 14, 23], "900 K": [17, 17, 18, 23]}, "third": {"300 K": [5.8, 5.8, 5.8, 12], "600 K": [8.1, 8.1, 8.2, 12], "900 K": [11, 11, 11, 14]}}, "undoped_seebeck_coefficient_microvolt_per_K": {"300 K": 0, "600 K": 0, "900 K": -3}, "undoped_seebeck_coefficient_with_scattering_by_density_of_states_microvolt_per_K": {"300 K": -5, "600 K": 7, "900 K": 19}, "undoped_seebeck_coefficient_by_axis_microvolt_per_K": {"best conducting": {"300 K": 3, "600 K": 25, "900 K": 34}, "second": {"300 K": -10, "600 K": -34, "900 K": -41}, "third": {"300 K": 6, "600 K": -22, "900 K": -56}}, "undoped_conductivity_over_relaxation_time_1e18_per_ohm_m_s": {"300 K": 12, "600 K": 16, "900 K": 20}, "undoped_conductivity_over_relaxation_time_by_axis_1e18_per_ohm_m_s": {"best conducting": {"300 K": 20, "600 K": 25, "900 K": 32}, "second": {"300 K": 10, "600 K": 14, "900 K": 17}, "third": {"300 K": 5.8, "600 K": 8.1, "900 K": 11}}, "undoped_carriers_of_each_sign_per_cm3": {"300 K": 1.5e+20, "600 K": 2.9e+20, "900 K": 5.3e+20}, "fermi_level_above_the_conduction_band_bottom_eV": {"300 K": [0.09, 0.09, 0.1, 0.22], "600 K": [0.08, 0.08, 0.09, 0.18], "900 K": [0.07, 0.07, 0.08, 0.15]}, "conductivity_mass_in_electron_masses": {"300 K": [0.65, 0.66, 0.71, 1.3], "600 K": [1.1, 1.1, 1.1, 1.6], "900 K": [1.6, 1.6, 1.7, 2.0]}, "seebeck_mass_in_electron_masses": {"300 K": [0.97, 0.98, 1.0, 2.0], "600 K": [1.5, 1.5, 1.5, 2.0], "900 K": [1.8, 1.8, 1.9, 2.0]}, "highest_power_factor_over_relaxation_time_1e10_W_per_m_K2_s": {"300 K": 6.8, "600 K": 10, "900 K": 6.3}, "doping_at_that_power_factor_per_cm3": {"300 K": 1e+21, "600 K": 1e+21, "900 K": 1e+21}, "seebeck_coefficient_at_that_power_factor_microvolt_per_K": {"300 K": -55, "600 K": -69, "900 K": -53}, "overlap_of_these_bands_eV": 0.19}, "ground_state": {"method": "r²SCAN", "program": "dft", "energy_above_hull_meV_per_atom": 0, "magnetic_order": "none"}, "notes_on_the_results": {"notes": ["The undoped crystal's own electrons and holes change the coefficient by 10 μV/K or more up to 10²⁰ per cm³ at 300 K, up to 10²¹ at 600 K and up to 10²¹ at 900 K, and the second set's often at heavier doping and lower temperature too. Those values hang on the overlap, and on giving electrons and holes the same relaxation time. r²SCAN can close a real gap. HSE06 gives these bands no gap.", "The bands have an overlap of 0.19 eV, against an overlap of 0.19 eV without spin–orbit coupling. A narrow gap or an overlap can change much with the method, and these results with it.", "Within 0.3 eV of their bottom, the conduction bands have minima at a point near k = (0, 0.01, 0.48) (one valley, in one spin–orbit branch), at a point near k = (0.42, 0, 0.42) (2 valleys, in one spin–orbit branch, 0.03 eV higher) and at the zone-boundary point k = (0, 0.5, 0.5) (one valley, 0.22 eV higher). Here k is in the reciprocal axes of the conventional cell. Valleys with a barrier of under 15 meV between them count as one. Where the coupling parts the spins, a valley that is named for a point may lie beside it.", "If the real crystal has a gap, even HSE06 may leave it too narrow or closed, since the structure was relaxed without one, which can move the bonds that set it.", "The undoped values hang on the overlap, and the coefficient above all on the assumption that electrons and holes have the same relaxation time. At 900 K the two sets disagree even in its sign, so the bands alone don't settle it.", "The highest power factor is sought among the dopings of 10¹⁷ to 10²¹ per cm³ that give the coefficient the carriers' own sign, and leave the Fermi level within 0.5 eV of the overlap. At 300, 600 and 900 K it is still rising at one of those limits. At 300, 600 and 900 K its coefficient is under 100 μV/K in size, so the carriers' own conduction of heat would leave a poor thermoelectric.", "The remaining notes are on the crystal's structure and ground state.", "The ground state's bands, in r²SCAN, touch or overlap only slightly, and that functional can close a real gap."]}, "run_times": {"this_property": ["r²SCAN+SOC single point with band energies, 6 runs (11 atoms, 288 k-points): from 71 s (bands at 64 k-points) to 2.0 min (bands at 131 k-points) on 16 vCPUs, summing to 9.0 min.", "BoltzTraP2, band interpolation and Boltzmann transport (11 atoms, 22 bands, 668 irreducible k-points): 54 s on 4 vCPUs (AMD EPYC).", "BoltzTraP2, band interpolation and search for valleys (11 atoms, 22 bands, 668 irreducible k-points): 36 s on 4 vCPUs (AMD EPYC).", "Together these used 2.5 vCPU-hours."]}}